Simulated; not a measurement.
{"formula": "BaRuO3", "space_group": "Cm", "property": "relaxed structure and ground state", "method": {"name": "B3LYP", "program": "dft", "in_general": "The crystal is relaxed with density functional theory in a plane-wave PAW code, using B3LYP, a hybrid functional that was fitted to molecules, with a fifth of exact exchange, with spin. DFT starts from a learned potential's guess (PET-MAD or PET-OMat) where that lies near the starting structure, and from the starting structure too where the guess goes far. A few collinear magnetic orders are tried wherever a moment survives, and the relaxation keeps the starting symmetry unless such an order lowers it. All this is at 0 K, for perfectly ordered crystals, without zero-point energy, spin–orbit coupling, a Hubbard U or long-range dispersion forces. Here r²SCAN relaxes each crystal first and searches its magnetic orders. B3LYP then relaxes it again on a coarser k-mesh, and its energy is corrected to the usual mesh by the change that r²SCAN shows between the two. In HSE06, where we tested it, that leaves an error of about 2 meV per atom in an insulator, and up to 20 in a metal. Where both functionals give a crystal no moments and a gap of over 0.15 eV, and r²SCAN shows that the coarser mesh displaces its structure, that is corrected in the same way."}, "caution": "Some of these results are doubtful; see the notes after them.", "structure": {"cell": {"a": 10.077, "b": 5.88, "c": 8.042, "beta": 114.2}, "sites": [["Ba", "2a", 0, 0, 0], ["Ba", "2a", 0.2123, 0, 0.6588], ["Ba", "2a", 0.431, 0, 0.3091], ["Ru", "2a", 0.5963, 0, 0.8047], ["Ru", "2a", 0.7209, 0, 0.1607], ["Ru", "2a", 0.8266, 0, 0.5086], ["O", "2a", 0.5132, 0, 0.9922], ["O", "2a", 0.6895, 0, 0.6403], ["O", "2a", 0.9265, 0, 0.3336], ["O", "4b", 0.1963, 0.2703, 0.3339], ["O", "4b", 0.2339, 0.2701, 0.9783], ["O", "4b", 0.4532, 0.2578, 0.6686]], "relaxed_in": "B3LYP", "starting_structure": "a calculated one from the Materials Project", "before_relaxation": {"space_group": "R-3m", "cell": {"a": 5.795, "c": 21.589}, "sites": [["Ba", "3a", 0, 0, 0], ["Ba", "6c", 0, 0, 0.2179], ["Ru", "3b", 0, 0, 0.5], ["Ru", "6c", 0, 0, 0.3831], ["O", "9e", 0.5, 0, 0], ["O", "18h", 0.156, 0.844, 0.5585]]}}, "values": {"volume_Å3_per_atom": 14.49, "density_g_per_cm3": 6.56, "formation_energy_eV_per_atom": -2.0, "band_gap_eV": 0.76, "least_direct_gap_eV": 1.34, "magnetic_order": "ferrimagnetic", "net_spin_moment_μB_per_formula_unit": 0.67, "largest_atomic_spin_moment_μB": 1.02}, "notes_on_the_results": {"notes": ["Relaxed BaRuO₃: space group Cm, 15 atoms in the primitive cell, 14.49 Å³ per atom, 6.56 g/cm³", "The crystal began in space group R-3m with 15 atoms in the primitive cell, and lost some of that symmetry.", "Neighbours: Ba1, Ba2 and Ba3 have 12 O at 2.84 to 3.28 Å. Ru1, Ru2 and Ru3 have 6 O at 1.91 to 2.07 Å [RuO₆ octahedron, angles 82 to 99°]. O1, O3, O4 and O5 have 2 Ru at 1.97 to 2.04 Å (79 to 82° apart) and 4 Ba at 2.91 to 3.12 Å. O2 and O6 have 2 Ru at 1.91 to 2.07 Å (169 to 171° apart) and 4 Ba at 2.84 to 3.28 Å. The shortest Ru–Ru distance is 2.55 Å and Ba–Ru 3.53 Å.", "Formation energy: −2.000 eV per atom, from bcc Ba (space group Im-3m), hcp Ru (space group P6_3/mmc) and O₂ molecules.", "Magnetism: undecided, since the states that were compared may fill their orbitals differently. The results here are for the one that ends lowest, which is ferrimagnetic, with a net moment of 0.67 μB per formula unit (μ₀M = 0.107 T). That doubt is from r²SCAN's search. Spins are opposed in all of the Ru2–Ru3 pairs at 2.55 Å and in all of the Ru1–Ru2 pairs at 2.61 Å. The pairs that O bridges at over 140° are Ru–O–Ru at 3.95 Å (169°) and 4.05 Å (171°), all parallel. The moments within atomic spheres, whose radii are about 0.4 of each atom's shortest bond and so grow with it, are Ru2 −0.93, Ru3 1.02, Ru1 1.00, O6 0.17, O2 0.25, O4 0.04, O1 −0.03, O3 −0.12 μB. r²SCAN searched the magnetic orders from 21 collinear starts. B3LYP ran three states with opposed spins, and at least the lowest was then relaxed in it, as were parallel spins. In B3LYP it lies 25 meV per Ru below them.", "B3LYP began from r²SCAN's result, and ran on a coarser k-mesh. r²SCAN makes this crystal a metal, unlike B3LYP, so it can't correct the energy for that mesh, which may leave it off by a few meV per atom.", "r²SCAN had relaxed the crystal to 13.81 Å³ per atom.", "Band gap (B3LYP): 0.76 eV, indirect, from a point near k = (0.27, 0.45, 0) to the zone-boundary point k = (0, 0, 0.5). Both edges belong to the minority spin. The least direct gap within one spin is 1.34 eV, at a point near k = (0, 0.4, 0.33). Here k is in the reciprocal axes of the conventional cell. On this structure r²SCAN has no gap."]}, "run_times": {"this_calculation": ["r²SCAN single point, 21 runs: from 10 s (15 atoms, 100 k-points, spin-polarised, light settings) to 69 s (15 atoms, 500 k-points, spin-polarised) on 4 vCPUs, summing to 9.5 min.", "r²SCAN single point, 14 runs (spin-polarised): from 7 s (15 atoms, 108 k-points, light settings) to 2.4 min (15 atoms, 450 k-points) on 16 vCPUs, summing to 5.9 min.", "r²SCAN relaxation, 2 runs (15 atoms, spin-polarised): 27 s (196 k-points, 6 steps) and 2.5 min (96 k-points, 15 steps) on 4 vCPUs (AMD EPYC 9R45).", "r²SCAN relaxation, 4 runs (spin-polarised): from 4 s (15 atoms, 486 k-points, 2 steps) to 5 s (30 atoms, 108 k-points, 6 steps) on one H100 GPU, summing to 20 s.", "r²SCAN relaxation, 2 runs (15 atoms, spin-polarised): 18 s (108 k-points, 6 steps) and 26 s (196 k-points, 5 steps) on 16 vCPUs (AMD EPYC).", "r²SCAN single point, 2 runs (spin-polarised): 22 s (15 atoms, 108 k-points) and 25 s (30 atoms, 50 k-points, light settings) on 4 vCPUs (AMD EPYC).", "r²SCAN single point (15 atoms, 500 k-points, spin-polarised): 16 s on 16 vCPUs (AMD EPYC).", "r²SCAN+U single point, 5 runs (15 atoms, spin-polarised): from 18 s (50 k-points) to 3.1 min (108 k-points, light settings) on 4 vCPUs (AMD EPYC), summing to 6.3 min.", "r²SCAN+U single point, 3 runs (30 atoms, spin-polarised, light settings): from 34 s (49 k-points) to 4.8 min (54 k-points) on 16 vCPUs (AMD EPYC), summing to 6.8 min.", "r²SCAN+U search for the lowest filling of the orbitals, 2 runs (15 atoms, 16 k-points, spin-polarised, light settings): 2.6 to 4.0 min each on 4 vCPUs (AMD EPYC).", "r²SCAN+U single point, 11 runs (15 atoms): from 8 s (108 k-points, light settings) to 2.1 min (108 k-points, spin-polarised, light settings) on 4 vCPUs (AMD EPYC), summing to 7.5 min.", "r²SCAN+U single point, 6 runs (spin-polarised): from 28 s (30 atoms, 49 k-points, light settings) to 3.0 min (15 atoms, 196 k-points) on 16 vCPUs, summing to 8.4 min.", "B3LYP single point, 8 runs (15 atoms, spin-polarised): from 2.8 min (75 k-points) to 40 min (108 k-points) on 16 vCPUs, summing to 2.5 h.", "PBEsol+U single point, 23 runs (15 atoms, spin-polarised): from 5 s (15 k-points) to 31 s (12 k-points) on 4 vCPUs, summing to 6.2 min.", "PBEsol+U search for the lowest filling of the orbitals, 6 runs (15 atoms, spin-polarised, light settings): from 50 s to 4.2 min (both of those: 15 k-points) on 4 vCPUs, summing to 14 min.", "PBEsol+U single point (15 atoms, 16 k-points, spin-polarised): 17 s on 4 vCPUs (AMD EPYC).", "B3LYP single point, 2 runs (15 atoms, spin-polarised): 79 s (75 k-points) and 3.5 min (108 k-points) on 16 vCPUs (AMD EPYC).", "B3LYP single point, unfinished (15 atoms, 108 k-points, spin-polarised): 5.0 h on 16 vCPUs (AMD EPYC).", "B3LYP relaxation (15 atoms, 108 k-points, spin-polarised, 7 steps): 4.2 min on 16 vCPUs (AMD EPYC).", "B3LYP relaxation, 4 runs (15 atoms, 108 k-points, spin-polarised): from 33 min (7 steps) to 1.7 h (18 steps) on 16 vCPUs (AMD EPYC), summing to 4.4 h.", "B3LYP relaxation, unfinished (15 atoms, 108 k-points, spin-polarised): 5.0 h on 16 vCPUs (AMD EPYC).", "B3LYP single point, with its SCF unconverged, 2 runs (15 atoms, 108 k-points, spin-polarised): 94 s to 2.6 min each on 16 vCPUs (AMD EPYC).", "r²SCAN single point with band energies, 2 runs (15 atoms, 450 k-points, spin-polarised): 46 s (bands at 42 k-points) and 84 s (bands at 298 k-points) on 16 vCPUs (AMD EPYC).", "B3LYP single point with band energies (15 atoms, 75 k-points, bands at 10 k-points, spin-polarised): 2.2 min on 16 vCPUs (AMD EPYC).", "B3LYP single point with band energies (15 atoms, 75 k-points, bands at 10 k-points, spin-polarised): 11 min on 16 vCPUs (Intel Xeon).", "Together these used 287 vCPU-hours and 20 s of an H100."]}}